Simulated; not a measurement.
{"formula": "ScRu2In", "space_group": "P4/mmm", "property": "electric field gradients and quadrupole couplings", "method": {"name": "r²SCAN", "program": "dft", "known_error": "In our tests on 74 crystals, none a known magnet or with a U, 83 quadrupole couplings lay typically 10% from the measured ones, but small ones can be far off, and in four salts with nearly degenerate d orbitals Fe's Mössbauer splittings were mostly 1.6 to 3 times too large."}, "notes": ["The gradients are for atoms at rest. Vzz is the tensor's principal value of largest size. A coupling is the size of eQVzz/h, for the isotope's tabulated quadrupole moment Q (Stone, IAEA, INDC(NDS)-0833, 2021).", "Spin–orbit coupling is left out, which can move the gradients at and beside In. In our tests it moved some heavy elements' by next to nothing, and Bi's in Bi₂Se₃ by over half.", "The gradients are those of the magnetic state, whose order, uneven filling of the orbitals or slight distortion can give a site a gradient or an asymmetry that the structure's symmetry forbids. Where it makes a site's atoms differ, the largest is given. An NQR line leaves out the hyperfine field of that order, which would split it."], "caution": "Some of these results are doubtful; see the notes after them.", "structure": {"cell": {"a": 4.473, "c": 3.266}, "sites": [["Sc", "1a", 0, 0, 0], ["Ru", "2e", 0, 0.5, 0.5], ["In", "1c", 0.5, 0.5, 0]], "relaxed_in": "r²SCAN", "starting_structure": "a calculated one from the Alexandria database"}, "values": {"sites": {"Sc": {"Vzz_1e21_V_per_m2": 0.19, "asymmetry": 0.0, "isotope": "45Sc", "quadrupole_coupling_size_MHz": 0.992, "highest_NQR_line_MHz": 0.213}, "Ru": {"Vzz_1e21_V_per_m2": -2.68, "asymmetry": 0.27, "isotope": "101Ru", "quadrupole_coupling_size_MHz": 29.8, "highest_NQR_line_MHz": 8.82}, "In": {"Vzz_1e21_V_per_m2": 5.96, "asymmetry": 0.0, "Vzz_axis": "along c", "isotope": "115In", "quadrupole_coupling_size_MHz": 111, "highest_NQR_line_MHz": 18.5}}}, "ground_state": {"method": "r²SCAN", "program": "dft", "energy_above_hull_meV_per_atom": 30, "magnetic_order": "ferromagnetic"}, "notes_on_the_results": {"notes": ["By Löwdin's projections, In's p orbital along the axis of Vzz holds 0.71 electrons, and the two across it 0.84 each on average. These counts move charge from anions to cations, so they compare only between sites with like neighbours, and to about 0.03 electron. In our tests an imbalance of under 0.2 electron followed the gradient poorly.", "At Sc and Ru, a coarser mesh of k-points may change the gradient by up to a quarter, or by 0.04 × 10²¹ V/m² where it is small.", "The remaining notes are on the crystal's structure and ground state.", "DFT often gives a metal weak moments that the real one lacks, so this one's may not be real.", "The ground state leaves out spin–orbit coupling, which is strong on Ru, and can change or remove the moments, and with them the order and any gap."]}, "run_times": {"this_property": ["r²SCAN single point with electric field gradients, 2 runs (4 atoms, spin-polarised): 34 s (5,746 k-points) and 73 s (14,904 k-points) on 16 vCPUs (AMD EPYC).", "r²SCAN single point (4 atoms, 3,146 k-points, spin-polarised): 90 s on 4 vCPUs (AMD EPYC).", "Together these used 35 vCPU-minutes."]}}